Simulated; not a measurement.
{"formula": "Bi2GeSe4", "space_group": "R3m", "property": "lattice thermal conductivity", "of": {"temperature_K": 300}, "method": {"name": "the phonons' Boltzmann equation with three-phonon, four-phonon and isotope scattering, and wave-like tunnelling between branches, on forces from r²SCAN+rVV10", "program": "The DFT code, phono3py 4.13 and FourPhonon 1.3, with our own scripts for the force constants", "known_error": "In our test of r²SCAN+rVV10 near 300 K on 14 crystals of layers or chains, and none of molecules, it was typically a factor of 1.4 from the measured value, and mostly too high."}, "notes": ["The crystal is taken as perfectly ordered, and any mixing of its elements on one kind of site, as in a solid solution, would usually lower the conductivity, and greatly if their masses differ widely.", "The conductivity is a mean over directions, for the perfect lattice as it is at 0 K, whether or not that survives to this temperature.", "The force constants were fitted to the forces in 178 randomly displaced supercells, with Born charges found by perturbation theory with r²SCAN.", "Across weak bonds the value is the least sure: in three layered crystals, other random supercells moved it by 11 to 24%, and the ratio of the best direction to the worst by up to 37%.", "The strongest bonds set the cubic forces' share, which says little of a loosely held atom.", "The carriers' medians are weighted by the heat that each mode carries, and that of the free path needn't be the product of the other two. These medians follow whichever modes still carry the heat, so more scattering can raise them.", "The carriers' speed along a direction is only its part that way, and the figures that name no direction are of the mean.", "Branches are counted from the lowest at each wavevector.", "The phonons' mesh has 1,521 wavevectors, and a listed mode's share of the heat is that of all its equivalent wavevectors together. The modes nearest Γ also stand for the longer waves that the mesh misses, so their shares, and those of the lowest frequencies, depend on the mesh.", "Tunnelling between branches is in the conductivity, and is left out of the shares of the heat and of the medians.", "The grains' walls are taken to scatter every phonon. The values by axis within one grain have the bulk crystal's tunnelling.", "An element's sites are numbered in the order in which the structure lists them.", "Wavevectors q are in the reciprocal axes of the conventional cell.", "The vibrations are calculated without spin–orbit coupling, which can shift them with such heavy atoms.", "The remaining notes are on the crystal's structure and ground state.", "Without spin–orbit coupling, the gap in r²SCAN+rVV10 of a compound of Pb, Bi or Po can be far wider than the real one, as it is in PbTe and Bi₂Te₃.", "With spin–orbit coupling a gap in r²SCAN+rVV10 is usually too narrow, so it needn't be nearer the real one than the gap without."], "structure": {"cell": {"a": 4.068, "c": 39.996}, "sites": [["Bi", "3a", 0, 0, 0], ["Bi", "3a", 0, 0, 0.4317], ["Ge", "3a", 0, 0, 0.5709], ["Se", "3a", 0, 0, 0.1378], ["Se", "3a", 0, 0, 0.2927], ["Se", "3a", 0, 0, 0.7147], ["Se", "3a", 0, 0, 0.8736]], "relaxed_in": "r²SCAN+rVV10", "starting_structure": "a calculated one, made by putting other elements into a structure from the Materials Project or the Crystallography Open Database and relaxing it with the learned potential PET-OMat"}, "values": {"conductivity_W_per_m_K": 1.6, "conductivity_by_axis_W_per_m_K": {"a": 2.2, "b": 2.2, "c": 0.44}, "isotopically_pure_conductivity_W_per_m_K": 1.7, "conductivity_in_100_nm_grains_W_per_m_K": 1.3, "conductivity_by_axis_within_one_100_nm_grain_W_per_m_K": {"a": 1.8, "b": 1.8, "c": 0.3}, "frequency_below_which_heat_is_carried_in_100_nm_grains_cm-1": {"50%": 47, "90%": 92}, "percent_of_heat_by_the_lowest_three_branches_in_100_nm_grains": 51, "lattice_thermal_diffusivity_mm2_per_s": 1.1, "isochoric_heat_capacity_MJ_per_m3_K": 1.48, "heat_carriers": {"median_free_path_nm": 11, "median_speed_km_per_s": 1.3, "median_lifetime_ps": 8.9, "percent_of_heat_capacity_that_carries_half_the_heat": 3.0}, "heat_carriers_along_the_best_direction": {"median_speed_km_per_s": 1.1, "median_lifetime_ps": 8.1, "percent_of_heat_capacity_that_carries_half_the_heat": 2.3}, "heat_carriers_along_the_worst_direction": {"median_speed_km_per_s": 0.77, "median_lifetime_ps": 36, "percent_of_heat_capacity_that_carries_half_the_heat": 0.1}, "frequency_below_which_heat_is_carried_cm-1": {"50%": 39, "90%": 83}, "percent_of_heat_by_frequency_cm-1": {"0 to 20": 19, "20 to 40": 32, "40 to 60": 20, "60 to 80": 18, "80 to 100": 4, "100 to 120": 3, "over 120": 5}, "percent_of_heat_by_branch": {"1": 19, "2": 18, "3": 23, "4": 5, "5": 6, "6": 6, "7 to 21": 22}, "modes_that_carry_the_most_heat": [{"branch": 3, "at": "q = (0, 1/13, 1/3)", "equivalent_wavevectors": 6, "frequency_cm-1": 23, "speed_km_per_s": 2.8, "lifetime_ps": 42, "percent_of_heat": 3.6}, {"branch": 3, "at": "q = (1/13, 0, 0)", "equivalent_wavevectors": 6, "frequency_cm-1": 24, "speed_km_per_s": 2.9, "lifetime_ps": 30, "percent_of_heat": 3.2}, {"branch": 2, "at": "q = (1/13, 0, 1/3)", "equivalent_wavevectors": 6, "frequency_cm-1": 12, "speed_km_per_s": 1.6, "lifetime_ps": 68, "percent_of_heat": 1.9}, {"branch": 1, "at": "q = (1/13, 0, 0)", "equivalent_wavevectors": 6, "frequency_cm-1": 12, "speed_km_per_s": 2.0, "lifetime_ps": 34, "percent_of_heat": 1.8}, {"branch": 2, "at": "q = (1/13, 0, 0)", "equivalent_wavevectors": 6, "frequency_cm-1": 13, "speed_km_per_s": 1.8, "lifetime_ps": 43, "percent_of_heat": 1.8}, {"branch": 3, "at": "q = (1/13, 0, 1/3)", "equivalent_wavevectors": 6, "frequency_cm-1": 25, "speed_km_per_s": 2.5, "lifetime_ps": 22, "percent_of_heat": 1.6}, {"branch": 3, "at": "q = (0, 1/13, 2/3)", "equivalent_wavevectors": 6, "frequency_cm-1": 25, "speed_km_per_s": 2.3, "lifetime_ps": 33, "percent_of_heat": 1.5}, {"branch": 1, "at": "q = (1/13, 0, 1/3)", "equivalent_wavevectors": 6, "frequency_cm-1": 11, "speed_km_per_s": 1.7, "lifetime_ps": 46, "percent_of_heat": 1.5}], "heat_capacity_weighted_anharmonic_linewidth_percent_of_frequency": 3.0, "cubic_forces_at_classical_thermal_displacements_percent_of_harmonic": 20, "four_phonon_percent_of_heat_carrying_phonons_scattering": 7, "tunnelling_percent_of_conductivity": 9}, "ground_state": {"method": "r²SCAN+rVV10", "program": "dft", "energy_above_hull_meV_per_atom": 47, "magnetic_order": "none"}, "notes_on_the_results": {"notes": ["The conductivity would be 8% higher without four-phonon scattering, and 4% lower in the relaxation-time approximation.", "Our own correction for the longest sound waves, which phono3py's mesh samples poorly, gives 7% of the conductivity.", "Tunnelling isn't calculated again for the mean values without four-phonon scattering, with one isotope of each element and in grains, but is held at 0.14 W/(m K).", "By the fitted force constants, the lowest optical mode at Γ is 35 cm⁻¹, moving the atoms mostly perpendicular to c, with 35% of its kinetic energy on Se (30% on Se4), 35% on Ge and 30% on Bi (30% on Bi2); and the lowest mode of the waves that double the cell, at q = (0, 0, 3/2), is 15 cm⁻¹, moving the atoms mostly perpendicular to c, with 66% of its kinetic energy on Bi (33% on Bi2 and 33% on Bi1) and 31% on Se (10% on Se2). Under 40 cm⁻¹ the fit can be off by tens of cm⁻¹, and can hide a weak instability.", "A separate calculation of its harmonic spectrum, by frozen waves, found no imaginary mode at its own wavevectors.", "The remaining notes are on the crystal's structure and ground state.", "Another structure of this formula, one built by analogy with a form of PbBi₂Se₄, in space group R-3m, lies 20 meV per atom below the crystal."]}, "run_times": {"this_property": ["Drawing of randomly displaced supercells: 1 s on 4 vCPUs (AMD EPYC).", "r²SCAN+rVV10 single point, 182 runs: from 13 s (21 atoms, 32 k-points) to 76 s (35 atoms, 54 k-points) on 16 vCPUs (AMD EPYC), summing to 83 min.", "r²SCAN DFPT permittivity and Born charges with their ground state (7 atoms, 256 k-points, 2,312-point k-mesh for the density and further k-points of its own for the field's response): 3.1 min on 16 vCPUs (AMD EPYC).", "phono3py and FourPhonon, phonon Boltzmann transport with three-phonon scattering and randomly sampled four-phonon processes, after a fit of force constants to given forces (7 atoms, 1,521 three-phonon q-points): 4.7 min on 16 vCPUs (AMD EPYC).", "Together these used 24 vCPU-hours."]}}